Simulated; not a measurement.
{"formula": "LuNiF6", "space_group": "C2/m", "property": "magnetic ground state among collinear orders", "method": {"name": "r²SCAN+U (U = 2.4 eV on Ni)", "program": "dft", "known_error": "On oxides and halides with a U in our tests, it told rightly whether a magnet has a net moment or is an antiferromagnet in 158 of 184, missed measured ordered moments by 0.3 μB on average, and gave an order to 10 of 11 that really have none. Its competing phases and elements may have used any of our builds. Put on one zero, their energies agreed within 0.13 meV per atom in nine of ten, but about one magnetic run in fifty ended in another state."}, "notes": ["The moments are spins alone, and a site's is that within a sphere whose radius is about 0.4 of its atom's shortest bond.", "A label such as F1 counts that element's sites, in the structure's order.", "In our tests on five chlorides and bromides, the gap in r²SCAN with a U was up to 1.5 eV too narrow. We have tested no fluoride, whose gap may be several eV too narrow.", "With a U, an order of the d orbitals can distort a crystal far more than it really does."], "caution": "Some of these results are doubtful; see the notes after them.", "structure": {"cell": {"a": 9.059, "b": 5.675, "c": 5.429, "beta": 123.92}, "sites": [["Lu", "2a", 0, 0, 0], ["Ni", "2d", 0, 0.5, 0.5], ["F", "4i", 0.2729, 0, 0.3861], ["F", "8j", 0.0547, 0.2625, 0.7869]], "relaxed_in": "r²SCAN+U (U = 2.4 eV on Ni)", "starting_structure": "a calculated one from the Alexandria database"}, "values": {"magnetic_order": "ferromagnetic", "kind_of_order_is_decided_in_this_method": false, "net_moment_μB_per_formula_unit": 1.0, "magnetisation_T": 0.1, "site_moments_μB": {"Ni": 0.93, "F1": -0.05}, "list_of_orders": [{"order": "spins opposed in all of the Ni–Ni pairs at 5.34 Å and none at 5.43 Å", "energy_meV_per_magnetic_atom": -0.2}, {"order": "spins opposed in half of the Ni–Ni pairs at 5.34 Å and all at 5.43 Å", "energy_meV_per_magnetic_atom": -0.1}, {"order": "parallel spins", "energy_meV_per_magnetic_atom": 0}, {"order": "spins opposed in all of the Ni–Ni pairs at 5.34 Å and all at 5.43 Å", "energy_meV_per_magnetic_atom": 1.0}]}, "ground_state": {"method": "r²SCAN+U", "program": "dft", "energy_above_hull_meV_per_atom": 70}, "notes_on_the_results": {"notes": ["By their coarse meshes of k-points, the list's energies can be several meV off.", "The crystal's relaxation moved far from the starting structure.", "The crystal's relaxation began in space group Fm-3m with 8 atoms in the primitive cell, and didn't keep that symmetry.", "The magnetic order is undecided, since the lowest states are too close to rank with confidence. One of them has opposed spins and no net moment, and the values are for another.", "No state is clearly lower than this one, of those found from ten collinear starts. The list's distances and energies, per Ni, are from rougher runs with fewer k-points, on the structure relaxed from parallel spins. With the full k-points, and relaxed only where that promised a gain, the best other state lies 0.2 meV per Ni lower. That is so slight that parallel spins are shown by convention. The gap depends on the order: in r²SCAN+U and on the same k-points, another state, with opposed spins and no net moment, has a gap that is 0.09 eV wider. In the rougher runs, an opposed order at +1.2 meV per Ni has a gap in r²SCAN+U that is 0.53 eV wider than parallel spins'. The list leaves out further states, from +1.2 up.", "The electrons with a U may settle in several states, and this is the lowest that a search found in this cell. The orbitals with a U have less symmetry than the starting structure, and the atoms were free to follow. With parallel spins, the high-spin state, with moments of up to 2.3 μB, lies 3 meV per atom higher."]}}